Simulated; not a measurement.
{"formula": "TiCuZn2", "space_group": "P4/mmm", "property": "altermagnetism and spin splitting", "method": {"name": "r²SCAN", "program": "dft", "known_error": "Its classing of a given order agreed with a second analysis for all 137 antiferromagnets in our tests, so it is as sure as the calculated order and structure."}, "notes": ["The remaining notes are on the crystal's structure and ground state.", "r²SCAN can give a metal moments that are too large, or that the real one lacks, and can choose the wrong order."], "caution": "The crystal's structure or ground state is in some doubt; see the notes after the results.", "values": {"is_altermagnet": false, "largest_spin_moment_within_a_sphere_μB": 0.79}, "structure": {"cell": {"a": 2.829, "c": 6.951}, "sites": [["Ti", "1a", 0, 0, 0], ["Cu", "1b", 0, 0, 0.5], ["Zn", "2h", 0.5, 0.5, 0.2771]], "relaxed_in": "r²SCAN", "starting_structure": "a calculated one from the Alexandria database"}, "ground_state": {"method": "r²SCAN", "program": "dft", "energy_above_hull_meV_per_atom": 35, "magnetic_order": "antiferromagnetic", "kind_of_order_is_decided_in_this_method": false}, "notes_on_the_results": {"notes": ["In the calculated order, spins are parallel out to 6.33 Å, and opposed in all of the Ti–Ti pairs at 6.95 Å and in all at 7.50 Å. The real crystal's pattern can be another.", "It isn't an altermagnet, since a translation takes one spin's atoms to the other's, which makes the two spins' bands the same at every k-point. None of the orders that were searched is one.", "The remaining notes are on the crystal's structure and ground state.", "The magnetic order is undecided, since the lowest states are too close to rank with confidence."]}}